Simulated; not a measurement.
{"formula": "KPdZrF7", "space_group": "Pnna", "property": "magnetic ground state among collinear orders", "method": {"name": "r²SCAN", "program": "dft", "known_error": "On insulators without a U in our tests, it told rightly whether a magnet has a net moment or is an antiferromagnet in 124 of 135, missed measured ordered moments by 0.4 μB on average, and gave an order to 9 of 22 that really have none. Its competing phases and elements may have used any of our builds. Put on one zero, their energies agreed within 0.13 meV per atom in nine of ten, but about one magnetic run in fifty ended in another state."}, "notes": ["The moments are spins alone, and a site's is that within a sphere whose radius is about 0.4 of its atom's shortest bond.", "A label such as F2 counts that element's sites, in the structure's order."], "caution": "Some of these results are doubtful; see the notes after them.", "values": {"magnetic_order": "antiferromagnetic", "kind_of_order_is_decided_in_this_method": true, "net_moment_μB_per_formula_unit": 0.0, "site_moments_μB": {"Pd": [1.44, -1.44], "F2": [0.06, -0.06], "F3": [0.05, -0.05], "F4": [0.07, -0.07]}, "list_of_orders": [{"order": "the ground state's order (spins opposed in half of the Pd–Pd pairs at 5.28 Å, half at 5.56 Å, none at 6.34 Å and all at 6.55 Å)", "energy_meV_per_magnetic_atom": -6.9}, {"order": "spins opposed in none of the Pd–Pd pairs at 5.28 Å, all at 5.56 Å, none at 6.34 Å and all at 6.55 Å", "energy_meV_per_magnetic_atom": -5.9}, {"order": "spins opposed in all of the Pd–Pd pairs at 5.28 Å, none at 5.56 Å, none at 6.34 Å and all at 6.55 Å", "energy_meV_per_magnetic_atom": -5.5}, {"order": "spins opposed in half of the Pd–Pd pairs at 5.28 Å, half at 5.56 Å, all at 6.34 Å and half at 6.55 Å", "energy_meV_per_magnetic_atom": -4.7}, {"order": "parallel spins", "energy_meV_per_magnetic_atom": 0}]}, "structure": {"cell": {"a": 11.458, "b": 7.946, "c": 6.34}, "sites": [["K", "4c", 0.25, 0, 0.228], ["Pd", "4d", 0.5983, 0.25, 0.25], ["Zr", "4d", 0.9069, 0.25, 0.25], ["F", "4d", 0.0814, 0.25, 0.25], ["F", "8e", 0.0467, 0.6729, 0.0534], ["F", "8e", 0.1064, 0.511, 0.6374], ["F", "8e", 0.2459, 0.7024, 0.9344]], "relaxed_in": "r²SCAN", "starting_structure": "a calculated one from the Materials Project"}, "ground_state": {"method": "r²SCAN", "program": "dft", "energy_above_hull_meV_per_atom": 20}, "notes_on_the_results": {"notes": ["By their coarse meshes of k-points, the list's energies can be several meV off.", "Spins are opposed in half of the Pd–Pd pairs at 5.28 Å and in half at 5.56 Å. The spins form (012) layers 1.5 Å apart, two up and two down.", "This is the lowest state found from 12 collinear starts. The list's distances and energies, per Pd, are from rougher runs with fewer k-points, on the structure relaxed from parallel spins. With the full k-points, and relaxed only where that promised a gain, this state lies 6.9 meV per Pd below parallel spins. Relaxing this order promised next to no gain, so its structure is the one to which the parallel start relaxed. The list leaves out further states, from −4.1 up.", "Without a U, the gap in r²SCAN of a compound with moments on an open d shell can be several times too narrow."]}}